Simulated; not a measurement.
{"step": "CHCHCHCC* → C2H2* + CHCC*", "face": "NbSi₂(10-12)", "about": "Part of a network of reactions for the thermal atomic layer deposition of NbSi2 on itself. The slab was cut from the crystal at rev-vdW-DF2's lattice (a = 4.810, c = 6.607 Å), and is 7.6 Å thick, with its lowest 52% of atoms held and Si outermost. In rev-vdW-DF2 it had the lowest surface energy, by only 1 to 3%, of 24 endings of 6 low-index faces that aren't polar, each in its smallest cell, at chemical potentials midway between those of the film's equilibria with its two neighbouring solids. In rev-vdW-DF2's tests of this slab with Cl, CO and an adatom, a finer k-mesh than the energies' moved an energy of adsorption by up to 0.006 eV (0.5%), a wider cell (where the site was the same) by 0.01 eV (1.0%), and more held layers by 0.03 eV (2.5%), where the percentages are of those energies' mean size.", "method": "Plane-wave PAW DFT in our DFT code. rev-vdW-DF2 made the structures and vibrations, from starts that learned potentials proposed, and r²SCAN+rVV10, optB88-vdW and RPBE are single points on those structures. optB88-vdW is close kin to rev-vdW-DF2, so their agreement shows little, and RPBE has no dispersion, so it binds large fragments too weakly. A star marks what is adsorbed. Each fragment is alone in its cell on a clean face, where a film that grows is crowded and rough. Energies are electronic, with no zero-point energy unless they say so. The slab is Nb27Si60, with its lowest 45 atoms held, in a cell of 1.53 nm² by 22.5 Å, with a dipole correction. Its k-mesh is 2×2 shifted for structures and 3×3 shifted for energies, which are extrapolated from a Gaussian smearing of 0.2 eV. Each energy had a search for lower electronic states. rev-vdW-DF2's also tested for a magnet, and the other methods have spin only where it found one. Wavenumbers are with the slab held still, so by the reduced mass the stretch of a bond to one of its atoms is too low, by up to about half where that atom is much the lighter. Reactants and products are each at their lowest found, and apart, from runs that aren't among those timed here. Atoms count as bonded within 1.22 times the sum of their covalent radii plus 0.1 Å, and hollows of different stacking aren't told apart.", "search": "The learned potential PET-MAD began 18 scans and 40 guesses with the bonds half made, and refined the lowest, which it also tried at 24 other places. Another learned potential climbed from 32 copies of the lowest tops. A second search began from a low pose of CHCHCHCC* that DFT had relaxed, and DFT also tried pulling that apart. DFT tried 1 of the lowest paths, and a lower one may exist. Moves between sites and conformers are taken to be faster than the step. One calculator jumped between all these structures, which is the likely cause of any warning on its trajectory's energy.", "known_errors": ["Against 15 barriers of small molecules on Ru, Rh, Ir and NiAl, derived from measurements (three are those of functionals that match molecular beams, one of them RPBE), the mean absolute error was 0.41 eV (46% of the mean size) in rev-vdW-DF2, 0.50 (55%) in r²SCAN+rVV10, 0.35 (39%) in optB88-vdW and 0.16 (18%) in RPBE. On average rev-vdW-DF2 put the 7 from the gas 0.56 eV (77%) too low, the 5 splittings on the surface 0.29 eV (31%) too low and the 3 recombinations 0.28 eV (22%) too high. In rev-vdW-DF2, 29 differences between them of over 0.2 eV (0.87 on average) were 58% off, and 86% had the right sign. So rev-vdW-DF2 missed our pass mark (0.2 eV and 25%, with differences under 50% off and 85% right in sign). RPBE met it. Trends between faces are barely tested. No measured case had a halogen, a precursor or a large ligand, or was on Mo or a silicide.", "A random 162 steps were searched again on PET-MAD alone, about three times as hard and from another seed. In rev-vdW-DF2 its top was over 0.1 eV lower (about 14% of a typical barrier) in 24, and that much higher in 11. Only 10 of the lower ones were converged saddles that lead to the products, and those were at most 0.5 eV lower.", "As a test of the program alone, VASP made r²SCAN+rVV10 single points on the same structures for 1099 steps of smaller fragments without spin. Its barriers differed from our DFT code's by a mean 0.004 eV (0.6% of their mean size), and by at most 0.03."], "outcome": "The top is a saddle that was converged on DFT's forces, with a negative curvature along its mode. DFT relaxations from its two sides gave the structures before and after it. Those could stop at 0.05 eV/Å, so either may be a shelf and no true minimum.", "top_above_the_reactants_eV": {"rev-vdW-DF2": 1.68, "r²SCAN+rVV10": 1.77, "optB88-vdW": 1.68, "RPBE": 1.63, "range": "0.14 eV, 8% of their mean size (0.09 eV without RPBE)"}, "reaction_energy_eV": {"rev-vdW-DF2": 0.37, "r²SCAN+rVV10": 0.25, "optB88-vdW": 0.29, "RPBE": 0.23, "range": "0.14 eV, 49% of their mean size (0.12 eV without RPBE)", "signs": "agree"}, "rates": {"about": "By transition-state theory, at kT/h over the highest in free energy of the top and the two sides, with no tunnelling, diffusion or count of equivalent paths. Where two fragments meet, a constant is per site, and is to be multiplied by both coverages. The adsorbate's atoms vibrate harmonically on a rigid slab, with imaginary modes and those under 50 cm⁻¹ raised to that, which understates the entropy of what is loosely bound.", "°C": [200, 300, 400], "forward": {"rev-vdW-DF2_zero_point_change_to_the_top_eV": -0.1, "rev-vdW-DF2_prefactor_over_the_top_at_300_°C_per_s": "1.5e+13", "log10_rate_constant_per_s": {"rev-vdW-DF2": [-3.7, -0.7, 1.5], "r²SCAN+rVV10": [-4.7, -1.5, 0.8], "optB88-vdW": [-3.8, -0.7, 1.4], "RPBE": [-3.1, -0.2, 1.9], "range": [1.6, 1.3, 1.1], "range_without_RPBE": [1.0, 0.8, 0.7]}}, "backward": {"rev-vdW-DF2_zero_point_change_to_the_top_eV": 0.0, "rev-vdW-DF2_prefactor_over_the_top_at_300_°C_per_s": "2.4e+12", "log10_rate_constant_per_s": {"rev-vdW-DF2": [-1.6, 0.9, 2.6], "r²SCAN+rVV10": [-3.9, -1.0, 1.0], "optB88-vdW": [-2.5, 0.1, 2.0], "RPBE": [-2.5, 0.1, 1.9], "range": [2.3, 1.9, 1.6], "range_without_RPBE": [2.3, 1.9, 1.6]}}}, "in_rev-vdW-DF2": {"apart": {"CHCHCHCC*": "C to 1 Nb and 2 Si; C to 1 Nb and 1 Si (×2); C to 1 Nb (×2)", "C2H2*": "C to 1 Nb and 1 Si (×2)", "CHCC*": "C to 2 Nb and 1 Si; C to 2 Nb; C to 1 Nb and 1 Si"}, "along_the_path": {"before": {"eV_against_the_top_on_the_structures_mesh": -0.93, "parting_C3–C5_Å": 1.49, "bonded": "C to 2 Nb and 1 Si; C to 2 Nb; C to 1 Nb and 1 Si (×2); C to 1 Si"}, "top": {"eV_against_the_top_on_the_structures_mesh": 0.0, "parting_C3–C5_Å": 2.24, "bonded": "C to 2 Nb and 1 Si; C to 2 Nb; C to 1 Nb and 1 Si (×3)"}, "after": {"eV_against_the_top_on_the_structures_mesh": -0.29, "parting_C3–C5_Å": 2.93, "bonded": "C to 2 Nb and 1 Si; C to 2 Nb; C to 1 Nb and 1 Si (×3)"}}, "at_the_top": {"bonds_to_the_slab_Å": {"C1–Si(s)": [1.73], "C1–Nb(s)": [2.29, 2.4], "C2–Nb(s)": [2.33, 2.35], "C3–Si(s)": [1.89], "C3–Nb(s)": [2.4], "C5–Si(s)": [1.99], "C5–Nb(s)": [2.35], "C7–Si(s)": [1.84], "C7–Nb(s)": [2.41]}, "own_bonds_Å": {"C1–C2": 1.34, "C2–C3": 1.43, "C3–H4": 1.09, "C5–H6": 1.1, "C5–C7": 1.39, "C7–H8": 1.1}, "bader_charge_e": -3.68, "bader_charges_e": {"C1": -1.31, "C2": -0.34, "C3": -0.74, "H4": 0.08, "C5": -0.63, "H6": 0.07, "C7": -0.87, "H8": 0.05}, "work_function_eV": {"clean": 4.98, "with_it": 4.54}, "d_band_centre_of_the_bonded_atoms_when_clean_eV": 0.62, "largest_move_of_a_slab_atom_Å": 0.42, "wavenumbers_cm-1": "176i 253 279 315 333 391 411 463 484 575 608 624 702 716 860 1011 1066 1113 1181 1285 1536 3012 3028 3047", "structure_Å": "C1 0.00 0.00 0.74; C2 -1.17 -0.66 0.74; C3 -1.37 -2.01 1.14; H4 -0.93 -2.34 2.09; C5 -3.58 -2.34 1.10; H6 -3.73 -2.96 1.99; C7 -4.27 -1.15 0.89; H8 -5.08 -0.85 1.56; Nb(s) -1.15 0.89 -1.02; Nb(s) 0.17 -1.91 -0.70; Si(s) 1.49 0.69 0.20; Si(s) -2.20 -3.26 -0.01; Nb(s) -4.43 -2.54 -1.07; Si(s) -3.54 0.01 -0.35"}}, "notes_on_the_results": {"doubts": ["CHCC* moves an atom of the slab by 1.02 Å, so it doesn't simply lie on the face as that was cut."]}, "run_times": ["a search for a fragment's poses with the learned potential PET-MAD (95 atoms): 782 s on 16 vCPUs (AMD EPYC).", "a search for a step's saddles with the learned potential PET-MAD, 2 runs (95 atoms): 607 to 798 s each on 16 vCPUs (AMD EPYC, Intel Xeon).", "rev-vdW-DF2 search for a saddle and its ends in our DFT code, with the learned potential PET-MAD choosing the steps, 3 runs (95 atoms): 404 to 1,116 s each on 16 vCPUs (AMD EPYC, Intel Xeon).", "rev-vdW-DF2 relaxation of a slab in our DFT code (87 atoms): 33 s on 16 vCPUs (AMD EPYC).", "rev-vdW-DF2 single point on a slab in our DFT code, with a search for lower electronic states, 3 runs (87 to 95 atoms): 16 to 527 s each on 16 vCPUs (AMD EPYC, Intel Xeon).", "r²SCAN+rVV10 single point on a slab in our DFT code, with a search for lower electronic states, 2 runs (87 to 95 atoms): 126 to 208 s each on 16 vCPUs (AMD EPYC, Intel Xeon).", "optB88-vdW single point on a slab in our DFT code, with a search for lower electronic states, 2 runs (87 to 95 atoms): 36 to 159 s each on 16 vCPUs (AMD EPYC, Intel Xeon).", "RPBE single point on a slab in our DFT code, with a search for lower electronic states, 2 runs (87 to 95 atoms): 31 to 44 s each on 16 vCPUs (AMD EPYC).", "searches for saddles and their ends with a learned potential, and not DFT (95 atoms): 18 s on one shared H100.", "rev-vdW-DF2 force constants of an adsorbate by finite differences in our DFT code, 2 runs (95 atoms): 326 to 736 s each on 16 vCPUs (AMD EPYC, Intel Xeon)."]}